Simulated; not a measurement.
{"formula": "LaSc2", "space_group": "C2/m", "property": "plasma frequency and Fermi velocity", "method": {"name": "r²SCAN", "program": "The DFT code and BoltzTraP2 26.3.1", "known_error": "In our tests on 28 metals, its plasma frequencies missed the measured ones by 13% in the median and were mostly too high, most of all in the magnets Fe and FeSn, at 1.7 and 2.6 times the measured."}, "notes": ["BoltzTraP2 interpolated the bands from 1202 irreducible k-points. The sums over the Fermi surface are at 300 K, without spin–orbit coupling. The plasma frequency is Drude's, unscreened. All electrons are taken to have one mean free path λ, which isn't calculated. Correlations that make electrons heavier are left out.", "These are the figures of the magnetic order that is given, and can change much with that order."], "caution": "The crystal's structure or ground state is in some doubt; see the notes after the results.", "structure": {"cell": {"a": 12.598, "b": 3.53, "c": 8.031, "beta": 102.89}, "sites": [["La", "4i", 0.0186, 0, 0.2953], ["Sc", "4i", 0.2927, 0, 0.3557], ["Sc", "4i", 0.3481, 0, 0.9725]], "relaxed_in": "r²SCAN", "starting_structure": "a calculated one from the Alexandria database"}, "values": {"plasma_frequency_eV": 2.13, "rms_fermi_velocity_1e5_m_per_s": 1.98, "resistivity_times_mean_free_path_1e-16_ohm_m2": 23.7, "lowest_plasma_frequency_eV": 1.68, "highest_plasma_frequency_eV": 2.39, "resistivity_times_mean_free_path_along_best_axis_1e-16_ohm_m2": 19.8, "resistivity_times_mean_free_path_along_worst_axis_1e-16_ohm_m2": 31.6}, "ground_state": {"method": "r²SCAN", "program": "dft", "energy_above_hull_meV_per_atom": 76, "magnetic_order": "antiferromagnetic", "kind_of_order_is_decided_in_this_method": false}, "notes_on_the_results": {"notes": ["The plasma frequency is 2.39 eV along b, 2.26 at 15° from [101] and 1.68 at 11° from [10−1], with a root mean square of 2.13. On their own k-mesh, these sums have 1.29 states per eV and atom at the Fermi level.", "The resistivity times λ is 19.8 × 10⁻¹⁶ Ω m² along b, 22.6 at 14° from [101] and 31.6 at 12° from [10−1], with a harmonic mean of 23.7.", "The remaining notes are on the crystal's structure and ground state.", "The magnetic order is undecided, since the lowest states are too close to rank with confidence. DFT often gives a metal weak moments that the real one lacks, so this one's may not be real."]}, "run_times": {"this_property": ["r²SCAN single point with band energies, 8 runs (12 atoms, 240 k-points, spin-polarised): from 47 s (bands at 163 k-points) to 1.9 min (bands at 601 k-points) on 16 vCPUs, summing to 9.6 min.", "BoltzTraP2, band interpolation and Boltzmann transport, 4 runs (12 atoms, 26 bands): from 5 s (69 irreducible k-points) to 15 s (1,202 irreducible k-points) on 4 vCPUs (AMD EPYC), summing to 33 s.", "Together these used 2.6 vCPU-hours."]}}